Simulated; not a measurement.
{"formula": "Ca2SnS4", "space_group": "Pnma", "property": "surface energy and band edges", "of": {"face": "(0 1 0)", "termination": "half a plane of Ca, with S at 0.17 Å beneath it as cut"}, "method": {"name": "r²SCAN+rVV10 on a slab, with HSE06 for the band edges that are marked so", "program": "dft", "known_error": "In our tests on ten faces, ionisation energies were on average 0.4 eV off in HSE06 and 0.8 in r²SCAN, and up to 1.1 and 1.7 too low (MgO), and seven faces' affinities 0.3 and 0.4 eV off on average, and up to 0.9 and 1.2; the surface energy is untested."}, "notes": ["The band edges are the crystal's own, and leave out the face's states in the gap.", "The cut leaves half of one plane on each side, and a face that ends in a whole plane can have very different values.", "The cut breaks 11.0 Ca–S (2.81 to 2.86 Å) bonds per nm², for the two new faces together.", "The slab is bare and stoichiometric. A learned potential (PET-OMat) chose its cut and starting positions, from which r²SCAN+rVV10 relaxed it, with its middle held. A reconstruction may have been missed.", "The values leave out spin–orbit coupling.", "The remaining notes are on the crystal's structure and ground state.", "The gap in r²SCAN+rVV10 is typically 20 to 30% too narrow, by our tests."], "caution": "Some of these results are doubtful; see the notes after them.", "values": {"surface_energy_J_per_m2": 0.73, "ionisation_energy_eV": 6.04, "electron_affinity_eV": 3.27, "ionisation_energy_hse06_eV": 6.42, "electron_affinity_hse06_eV": 2.98, "gap_at_face_eV": 2.53, "filled_surface_states_above_valence_top_eV": 0.25, "tensile_surface_stress_averaged_over_directions_N_per_m": 0.6, "outer_atoms_move_out_from_slab_middle_A": {"Ca": -0.58}}, "structure": {"cell": {"a": 13.862, "b": 8.155, "c": 6.542}, "sites": [["Ca", "4a", 0, 0, 0], ["Ca", "4c", 0.2284, 0.25, 0.4908], ["Sn", "4c", 0.4071, 0.25, 0.915], ["S", "4c", 0.0653, 0.25, 0.7393], ["S", "4c", 0.407, 0.25, 0.2766], ["S", "8d", 0.1695, 0.5212, 0.2485]], "relaxed_in": "r²SCAN+rVV10", "starting_structure": "a calculated one from the Materials Project", "slab": {"atoms": 84, "thickness_A": 24.5, "surface_cell": {"a": 6.54, "b": 13.86, "gamma": 90.0}}}, "ground_state": {"method": "r²SCAN+rVV10", "program": "dft", "energy_above_hull_meV_per_atom": 22, "magnetic_order": "none"}, "notes_on_the_results": {"notes": ["Relaxing moves S atoms by up to 1.3 Å, so the values are of a face that has rearranged, and may no longer end as it was cut.", "Another cut of this face gives 0.73 J/m², as the mean of its two sides."]}, "run_times": {"this_property": ["The learned potential PET-OMat, first guess at the structure, which DFT may not use (28 atoms): 11 s on 4 vCPUs (Intel Xeon).", "The learned potential PET-OMat, screening and relaxations of candidate slabs, 3 runs (at most 128 atoms): from 2.4 min (1 face) to 12 min (13 faces) on 16 vCPUs (AMD EPYC), summing to 18 min.", "r²SCAN+rVV10 relaxation in a fixed cell, 9 runs (cell with vacuum): from 24 s (28 atoms, 6 k-points, 5 steps) to 7.7 min (168 atoms, 4 k-points, 8 steps) on 16 vCPUs (AMD EPYC), summing to 28 min.", "r²SCAN+rVV10 single point, 15 runs: from 14 s (28 atoms, 32 k-points) to 4.2 min (168 atoms, 4 k-points, cell with vacuum) on 16 vCPUs (AMD EPYC), summing to 22 min.", "r²SCAN+rVV10 single point, 3 runs (28 atoms): from 27 s to 30 s (both of those: 24 k-points) on 4 vCPUs (AMD EPYC), summing to 85 s.", "r²SCAN+rVV10 single point with band energies, 4 runs (cell with vacuum): from 98 s (56 atoms, 12 k-points, bands at 16 k-points) to 11 min (168 atoms, 4 k-points, bands at 12 k-points) on 16 vCPUs (AMD EPYC), summing to 25 min.", "r²SCAN+rVV10 single point with band energies (28 atoms, 18 k-points, bands at 1 k-point): 25 s on 4 vCPUs (AMD EPYC).", "HSE06 single point with band energies (28 atoms, 18 k-points, bands at 1 k-point): 30 s on 32 vCPUs (AMD EPYC).", "HSE06 single point, 3 runs (cell with vacuum): from 4.8 min (28 atoms, 4 k-points) to 9.0 min (56 atoms, 2 k-points) on 16 vCPUs (AMD EPYC), summing to 22 min.", "HSE06 single point (112 atoms, 1 k-point, cell with vacuum): 2.2 h on 32 vCPUs (Intel Xeon).", "Together these used 103 vCPU-hours.", "These runs were for 5 cuts of its faces together."]}}